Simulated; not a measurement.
{"formula": "LuRe2", "space_group": "P6_3/mmc", "property": "relaxed structure and formation energy", "method": {"name": "r²SCAN", "program": "our DFT code", "known_error": "On alloys and other crystals with few anions or none in our tests, it missed measured formation enthalpies by 0.05 eV per atom and volumes by 1.5% on average. Its competing phases and elements may have used any of our builds. Put on one zero, their energies agreed within 0.13 meV per atom in nine of ten, but about one magnetic run in fifty ended in another state."}, "notes": ["A learned potential took the relaxation's first steps, and DFT finished it. No distortion of lower symmetry was looked for, except any that an order of spins or orbitals brings, so the crystal may be unstable against one.", "The values with spin–orbit coupling rest on a further run, with no atom moved. All the others leave it out. In our tests on six compounds, our DFT code and VASP differed by 0.01 eV per atom on average in the coupling's effect on the formation energy.", "The hull is built from a list of measured and predicted phases of these elements, in the same method. Most of those were relaxed by a learned potential and then loosely by DFT, which in a few left the potential's cell as it was.", "In our tests the cohesive energies of 22 transition metals missed by 0.4 eV per atom on average, and a compound carries its elements' errors in proportion.", "The states at the Fermi level are averaged over about 0.1 eV.", "A label such as Re1 counts that element's sites, in the structure's order.", "The formation energy is relative to hcp Lu (ferromagnetic in r²SCAN, unlike the real metal; the moments lower that metal by about 25 meV per Lu atom) and hcp Re.", "Our list of phases has no other structure of this formula, so none was compared."], "structure": {"cell": {"a": 5.34, "c": 8.701}, "sites": [["Lu", "4f", "1/3", "2/3", 0.0621], ["Re", "2a", 0, 0, 0], ["Re", "6h", 0.8288, 0.6576, 0.25]], "relaxed_in": "r²SCAN", "before_relaxation": {"source": "a calculated one from the Materials Project", "space_group": "P6_3/mmc", "cell": {"a": 5.396, "c": 8.721}, "sites": [["Lu", "4f", "1/3", "2/3", 0.063], ["Re", "2a", 0, 0, 0], ["Re", "6h", 0.828, 0.656, 0.25]]}}, "values": {"formation_energy_eV_per_atom": -0.345, "energy_above_hull_meV_per_atom": 0, "cohesive_energy_eV_per_atom": 6.82, "band_gap_eV": 0.0, "states_at_fermi_level_per_eV_per_atom": 0.68, "unenhanced_sommerfeld_coefficient_mJ_per_K2_per_mol_of_atoms": 1.59, "density_g_per_cm3": 16.92, "volume_Å3_per_atom": 17.91, "magnetic_order": "none", "formation_energy_with_spin_orbit_eV_per_atom": -0.358, "band_gap_with_spin_orbit_eV": 0.0, "states_at_fermi_level_with_spin_orbit_per_eV_per_atom": 0.63, "dimensions_of_bonding": 3, "is_polar": false, "nearest_neighbours_Å": {"Re–Re": 2.6, "Lu–Re": 3.1}, "neighbours": {"Lu": "12 Re (3 at 3.10 and 9 at 3.13 Å) and 4 Lu at 3.27 Å", "Re1": "6 Re at 2.69 Å and 6 Lu at 3.13 Å [icosahedron]", "Re2": "6 Re (2 at 2.60, 2 at 2.69 and 2 at 2.74 Å) and 6 Lu (2 at 3.10 and 4 at 3.13 Å) [icosahedron]"}, "lowest_mixture_of_other_formulas": [{"formula": "Lu5Re24", "space_group": "I-43m", "share_of_atoms": 0.806, "formation_energy_eV_per_atom": -0.178, "structure_is_by_analogy": true}, {"formula": "Lu", "share_of_atoms": 0.194}], "energy_above_that_mixture_meV_per_atom": -201}, "notes_on_the_results": {"notes": ["The relaxed crystal is itself among the listed phases, one from the Materials Project, and the Materials Project or the COD lists a sample in its space group.", "No lower state came from starting with parallel spins."]}, "run_times": {"relaxation_and_ground_state": ["Our DFT code, r²SCAN single point, 5 runs (12 atoms): from 12 s (196 k-points, light settings) to 22 s (486 k-points) on 4 vCPUs (AMD EPYC), summing to 88 s.", "Our DFT code, r²SCAN relaxation (12 atoms, 245 k-points, 6 steps): 12 s on 16 vCPUs (AMD EPYC).", "Our DFT code, r²SCAN single point with band energies (12 atoms, 320 k-points, bands at 95 k-points): 11 s on 16 vCPUs (AMD EPYC).", "Our DFT code, r²SCAN single point with density of states (12 atoms, 144 k-points, 1,152-point k-mesh for the density of states): 12 s on 16 vCPUs (AMD EPYC).", "Our DFT code, r²SCAN+SOC single point with density of states (12 atoms, 144 k-points, 1,152-point k-mesh for the density of states): 32 s on 16 vCPUs (AMD EPYC).", "Together these used 24 vCPU-minutes."]}}